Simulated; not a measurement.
{"formula": "Sr3La4O9", "space_group": "Cc", "property": "surface energy and band edges", "of": {"face": "(2 0 1)", "terminations": ["La, with 2 O at 0.16 Å and LaO at 0.32 Å beneath it as cut", "SrO, with Sr at 0.12 Å beneath it as cut"]}, "method": {"name": "r²SCAN on a slab, with HSE06 for the band edges that are marked so", "program": "dft", "known_error": "In our tests on ten faces, ionisation energies were on average 0.4 eV off in HSE06 and 0.8 in r²SCAN, and up to 1.1 and 1.7 too low (MgO), and seven faces' affinities 0.3 and 0.4 eV off on average, and up to 0.9 and 1.2; the surface energy is untested."}, "notes": ["The band edges are the crystal's own, and leave out the face's states in the gap, which either side may hold.", "The slab's two sides differ, so its energy and stress are their means, and any pair of numbers is in the order of the terminations.", "The slab is bare and stoichiometric. A learned potential (PET-OMat) chose its cut and starting positions, from which r²SCAN relaxed it, with its middle held. A reconstruction may have been missed.", "The remaining notes are on the crystal's structure and ground state.", "The gap in r²SCAN is typically 20 to 30% too narrow, by our tests."], "caution": "Some of these results are doubtful; see the notes after them.", "values": {"mean_surface_energy_J_per_m2": 0.94, "ionisation_energy_eV": [3.89, 3.33], "electron_affinity_eV": [-0.4, -0.96], "ionisation_energy_hse06_eV": [4.5, 3.93], "electron_affinity_hse06_eV": [-0.81, -1.38], "empty_surface_states_below_conduction_bottom_eV": 2.0, "mean_tensile_surface_stress_averaged_over_directions_N_per_m": 0.9, "outer_atoms_move_out_from_slab_middle_A": [{"La": -0.35}, {"Sr": -0.11, "O": -0.46}]}, "structure": {"cell": {"a": 11.781, "b": 7.293, "c": 13.427, "beta": 115.21}, "sites": [["Sr", "4a", 0, 0.0652, 0], ["Sr", "4a", 0.0964, 0.1603, 0.276], ["Sr", "4a", 0.1809, 0.4188, 0.9453], ["La", "4a", 0.0961, 0.3593, 0.6592], ["La", "4a", 0.3056, 0.1249, 0.5674], ["La", "4a", 0.3541, 0.3124, 0.225], ["La", "4a", 0.376, 0.1292, 0.863], ["O", "4a", 0.0643, 0.1377, 0.847], ["O", "4a", 0.0927, 0.2656, 0.4725], ["O", "4a", 0.1281, 0.3467, 0.1071], ["O", "4a", 0.1983, 0.0576, 0.682], ["O", "4a", 0.2924, 0.4299, 0.8196], ["O", "4a", 0.3316, 0.1756, 0.3971], ["O", "4a", 0.3696, 0.1863, 0.0443], ["O", "4a", 0.3823, 0.4195, 0.622], ["O", "4a", 0.481, 0.0244, 0.7516]], "relaxed_in": "r²SCAN", "starting_structure": "a calculated one from the Materials Project", "slab": {"atoms": 160, "thickness_A": 21.3, "surface_cell": {"a": 7.29, "b": 17.2, "gamma": 102.2}}}, "ground_state": {"method": "r²SCAN", "program": "dft", "energy_above_hull_meV_per_atom": 38, "magnetic_order": "none"}, "notes_on_the_results": {"notes": ["Relaxing forms new Sr–O bonds of 2.59 Å in place of severed ones.", "It moves O atoms by up to 1.2 Å, so the values are of a face that has rearranged, and may no longer end as it was cut.", "The lowest of the face's empty states lies only 1.04 eV under the lower of the two vacuum levels. If it's on that side, it may reach well outside the face.", "The cut breaks 11.4 La–O (2.34 to 3.15 Å) and 10.6 Sr–O (2.55 to 2.80 Å) bonds per nm², besides 0.8 Sr–O (3.34 Å) contacts, for the two new faces together.", "Another cut of this face, which the learned potential puts about as low or lower, wasn't calculated to the end or failed a check."]}, "run_times": {"this_property": ["The learned potential PET-OMat, first guess at the structure, which DFT may not use (32 atoms): 9 s on 4 vCPUs (AMD EPYC).", "The learned potential PET-OMat, screening and relaxations of candidate slabs, 6 runs: from 64 s (at most 128 atoms, 1 face) to 8.4 min (at most 128 atoms, 17 faces) on 16 vCPUs, summing to 21 min.", "r²SCAN single point, 31 runs: from 17 s (64 atoms, 12 k-points) to 13 min (128 atoms, 40 k-points, cell with vacuum) on 16 vCPUs, summing to 2.1 h.", "r²SCAN single point, 5 runs (32 atoms): from 23 s (24 k-points) to 71 s (30 k-points) on 4 vCPUs, summing to 3.0 min.", "r²SCAN single point, 3 runs (cell with vacuum): from 8.9 min (128 atoms, 40 k-points) to 17 min (192 atoms, 24 k-points) on 32 vCPUs (Intel Xeon), summing to 42 min.", "r²SCAN relaxation in a fixed cell, 6 runs (cell with vacuum): from 82 s (96 atoms, 3 k-points, 7 steps) to 5.7 min (160 atoms, 3 k-points, 8 steps) on 16 vCPUs (Intel Xeon), summing to 21 min.", "r²SCAN single point with band energies, 3 runs (bands at 17 k-points, cell with vacuum): from 9.2 min (160 atoms, 6 k-points) to 12 min (128 atoms, 15 k-points) on 16 vCPUs (Intel Xeon), summing to 32 min.", "r²SCAN single point with band energies (32 atoms, 15 k-points, bands at 1 k-point): 20 s on 4 vCPUs (Intel Xeon).", "HSE06 single point with band energies (32 atoms, 15 k-points, bands at 1 k-point): 32 s on 16 vCPUs (Intel Xeon).", "HSE06 single point, 2 runs (cell with vacuum): 3.6 min (96 atoms, 2 k-points) and 4.8 min (64 atoms, 6 k-points) on 16 vCPUs (Intel Xeon).", "Together these used 78 vCPU-hours.", "These runs were for 11 cuts of its faces together."]}}